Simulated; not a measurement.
{"formula": "TaNi12Ga3", "space_group": "P4/mmm", "property": "relaxed structure and formation energy", "method": {"name": "r²SCAN", "program": "dft", "known_error": "On magnetic metals in our tests, it missed measured formation enthalpies by 0.08 eV per atom and volumes by 2% on average. Its competing phases and elements may have used any of our builds. Put on one zero, their energies agreed within 0.13 meV per atom in nine of ten, but about one magnetic run in fifty ended in another state."}, "notes": ["A learned potential took the relaxation's first steps, and DFT finished it. No distortion of lower symmetry was looked for, except any that an order of spins or orbitals brings, so the crystal may be unstable against one.", "The values with spin–orbit coupling rest on a further run, with no atom moved and the spins started along c. All the others leave it out.", "The hull is built from a list of measured and predicted phases of these elements, in the same method. Most of those were relaxed by a learned potential and then loosely by DFT, which in a few left the potential's cell as it was.", "In our tests the cohesive energies of 22 transition metals missed by 0.4 eV per atom on average, and a compound carries its elements' errors in proportion.", "The states at the Fermi level are averaged over about 0.1 eV.", "A label such as Ni1 counts that element's sites, in the structure's order.", "The formation energy is relative to bcc Ta, ferromagnetic fcc Ni and α-Ga.", "Our list of phases has no other structure of this formula, so none was compared."], "caution": "Some of these results are doubtful; see the notes after them.", "structure": {"cell": {"a": 3.574, "c": 14.145}, "sites": [["Ta", "1a", 0, 0, 0], ["Ni", "1c", 0.5, 0.5, 0], ["Ni", "1d", 0.5, 0.5, 0.5], ["Ni", "2h", 0.5, 0.5, 0.2528], ["Ni", "4i", 0, 0.5, 0.1284], ["Ni", "4i", 0, 0.5, 0.3768], ["Ga", "1b", 0, 0, 0.5], ["Ga", "2g", 0, 0, 0.255]], "relaxed_in": "r²SCAN", "before_relaxation": {"source": "a calculated one from the Alexandria database", "space_group": "P4/mmm", "cell": {"a": 3.618, "c": 14.31}, "sites": [["Ta", "1a", 0, 0, 0], ["Ni", "1c", 0.5, 0.5, 0], ["Ni", "1d", 0.5, 0.5, 0.5], ["Ni", "2h", 0.5, 0.5, 0.2524], ["Ni", "4i", 0, 0.5, 0.1278], ["Ni", "4i", 0, 0.5, 0.3763], ["Ga", "1b", 0, 0, 0.5], ["Ga", "2g", 0, 0, 0.2549]]}}, "values": {"formation_energy_eV_per_atom": -0.312, "energy_above_hull_meV_per_atom": 1, "cohesive_energy_eV_per_atom": 4.83, "band_gap_eV": 0.0, "states_at_fermi_level_per_eV_per_atom": 0.5, "unenhanced_sommerfeld_coefficient_mJ_per_K2_per_mol_of_atoms": 1.18, "density_g_per_cm3": 10.06, "volume_Å3_per_atom": 11.29, "magnetic_order": "ferromagnetic", "kind_of_order_is_decided_in_this_method": false, "net_moment_μB_per_formula_unit": 1.84, "formation_energy_with_spin_orbit_eV_per_atom": -0.313, "band_gap_with_spin_orbit_eV": 0.0, "states_at_fermi_level_with_spin_orbit_per_eV_per_atom": 0.51, "dimensions_of_bonding": 3, "is_polar": false, "nearest_neighbours_Å": {"Ni–Ga": 2.48, "Ni–Ni": 2.5, "Ta–Ni": 2.53}, "neighbours": {"Ta": "12 Ni (4 at 2.53 and 8 at 2.55 Å) [cuboctahedron]", "Ni1": "4 Ta at 2.53 Å and 8 Ni at 2.55 Å [cuboctahedron]", "Ni2 and Ni3": "8 Ni at 2.50 to 2.51 Å and 4 Ga at 2.53 Å [cuboctahedron]", "Ni4": "8 Ni (2 at 2.51, 4 at 2.53 and 2 at 2.55 Å), 2 Ga at 2.53 Å and 2 Ta at 2.55 Å [cuboctahedron]", "Ni5": "4 Ga (2 at 2.48 and 2 at 2.50 Å) and 8 Ni (4 at 2.50 and 4 at 2.53 Å) [cuboctahedron]", "Ga1 and Ga2": "12 Ni at 2.48 to 2.53 Å [cuboctahedron]"}, "shortest_distances_of_other_pairs_Å": {"Ga–Ga": 3.47, "Ta–Ta": 3.57, "Ta–Ga": 3.61}, "lowest_mixture_of_other_formulas": [{"formula": "TaNi9Ga2", "space_group": "P4/mmm", "share_of_atoms": 0.75, "formation_energy_eV_per_atom": -0.324, "structure_is_by_analogy": true}, {"formula": "Ni3Ga", "space_group": "Pm-3m", "share_of_atoms": 0.25, "formation_energy_eV_per_atom": -0.278, "structure_is_from": "the Materials Project"}], "energy_above_that_mixture_meV_per_atom": 1}, "notes_on_the_results": {"notes": ["The relaxed crystal is itself among the listed phases, one from Alexandria.", "The magnetic order is undecided, since the lowest states are too close to rank with confidence. DFT often gives a metal weak moments that the real one lacks, so this one's may not be real."]}, "run_times": {"relaxation_and_ground_state": ["The learned potential PET-OMat, first guess at the structure, which DFT may not use (16 atoms): 11 s on 4 vCPUs (AMD EPYC).", "r²SCAN single point, 14 runs (16 atoms): from 16 s (50 k-points, spin-polarised) to 57 s (256 k-points, spin-polarised, light settings) on 4 vCPUs (AMD EPYC), summing to 8.8 min.", "r²SCAN single point, 21 runs (spin-polarised): from 14 s (16 atoms, 256 k-points, light settings) to 96 s (32 atoms, 676 k-points) on 16 vCPUs, summing to 12 min.", "r²SCAN relaxation (16 atoms, 256 k-points, spin-polarised, 7 steps): 30 s on 16 vCPUs (AMD EPYC).", "r²SCAN single point, 11 runs (32 atoms, 128 k-points, spin-polarised, light settings): 1.8 to 12 min each on 16 vCPUs, summing to 58 min.", "r²SCAN single point with band energies (16 atoms, 1,352 k-points, bands at 141 k-points, spin-polarised): 63 s on 16 vCPUs (AMD EPYC).", "r²SCAN single point with density of states (16 atoms, 98 k-points, 784-point k-mesh for the density of states, spin-polarised): 19 s on 16 vCPUs (AMD EPYC).", "r²SCAN+SOC single point with density of states (16 atoms, 98 k-points, 784-point k-mesh for the density of states): 57 s on 16 vCPUs (AMD EPYC).", "Together these used 20 vCPU-hours."]}}